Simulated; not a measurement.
{"formula": "RuAsO4", "space_group": "I4_1md", "property": "Bader charges", "method": {"name": "r²SCAN, with Bader's analysis of the density", "program": "our DFT code", "known_error": "In our tests on over 100 crystals, our DFT code's and VASP's mean charges of an element differed by 0.01 e in the median, and by about 0.3 e at most, in perchlorates, where our DFT code's match a calculation with all the electrons."}, "notes": ["Sites are numbered by element in the order of the structure's list, and are given only where an element's atoms differ by 0.05 e or more.", "A Bader charge is not an oxidation state: in a salt it's usually smaller, and in an alloy it also counts how the atoms share the space.", "Our own script averages the atoms' charges, and gives any maximum of the density on a bond between two like atoms of a non-metal or metalloid to those atoms.", "Electrons between the atoms, as in an electride, count as an atom's unless the density has a maximum there.", "The remaining notes are on the crystal's structure and ground state.", "Without a U, r²SCAN can turn an insulating oxide or halide with moments into a metal.", "r²SCAN can give a metal moments that are too large, or that the real one lacks, and can choose the wrong order."], "caution": "The crystal's structure or ground state is in some doubt; see the notes after the results.", "structure": {"cell": {"a": 6.345, "c": 6.021}, "sites": [["Ru", "4a", 0, 0, 0], ["As", "4a", 0, 0, 0.4878], ["O", "8b", 0, 0.1921, 0.7235], ["O", "8b", 0, 0.191, 0.2558]], "relaxed_in": "r²SCAN", "starting_structure": "a calculated one from the Alexandria database"}, "values": {"mean_charges_e": {"Ru": 1.7, "As": 2.66, "O": -1.09}, "charges_of_unlike_sites_e": {"O1": -1.13, "O2": -1.05}, "mean_basin_volumes_Å3": {"Ru": 11.3, "As": 6.8, "O": 10.6}}, "ground_state": {"method": "r²SCAN", "program": "our DFT code", "energy_above_hull_meV_per_atom": 40, "magnetic_order": "antiferromagnetic"}, "notes_on_the_results": {"notes": ["The remaining notes are on the crystal's structure and ground state.", "The ground state leaves out spin–orbit coupling, which is strong on Ru, and can change or remove the moments, and with them the order and any gap."]}, "run_times": {"this_property": ["Our DFT code, r²SCAN single point with Bader charges (12 atoms, 9×9×9 k-mesh, spin-polarised): 45 s on 16 vCPUs (AMD EPYC)."]}}